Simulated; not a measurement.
{"formula": "Pd3Au2Zn2", "space_group": "R-3m", "property": "orbital make-up of the electronic states", "method": {"name": "r²SCAN, with Löwdin's projections of the states", "program": "our DFT code", "known_error": "In our tests on 61 crystals, our DFT code and VASP agreed within 0.05 eV on a centre and 1 point on a share nine times in ten, but another choice of orbitals often changes a share by 10 to 60% of itself, and typically moves a centre by 0.1 eV, or by 0.3 for an early metal's d and 0.7 for a metal's p."}, "notes": ["Our DFT code projects the states on free atoms' orbitals, made orthogonal by Löwdin's method, and our own script averages over energy, so counts and shares are approximate.", "A shell's centre is the mean energy of the middle 80% of its filled states, over all its element's atoms, and its marks are the means around their 10% and 90% points. Its count includes its share of the bonds, so a formally empty shell has one too.", "In our tests against measurement (in arXiv:1505.05245 and arXiv:2007.11150), r²SCAN put the d states of Zn and Cd 1.6 to 3.2 eV too high.", "Energies are from the Fermi level, and states are counted down to −12 eV, or −17 for Zn 3d. A shell may have gaps between its marks, so its centre is a mean and needn't be a level. Weight in a distant band can pull a mark far out, and the centre too.", "Densities of states are of both spins, and are converged to about 5%, except beside narrow peaks and in dips. Those at the Fermi level are averaged over about 0.1 eV, so beside a steep edge they take in its tail.", "These states are calculated without spin–orbit coupling, which would split Au 5d."], "caution": "Some of these results are doubtful; see the notes after them.", "structure": {"cell": {"a": 4.308, "c": 21.086}, "sites": [["Pd", "3a", 0, 0, 0], ["Pd", "6c", 0, 0, 0.2629], ["Au", "6c", 0, 0, 0.1318], ["Zn", "6c", 0, 0, 0.3866]], "relaxed_in": "r²SCAN", "starting_structure": "a calculated one from the Alexandria database"}, "values": {"filled_shells": {"Pd 4d": {"electrons_per_atom": 9.6, "centre_eV": -2.9, "lower_mark_eV": -5.3, "upper_mark_eV": -1.4}, "Au 5d": {"electrons_per_atom": 9.8, "centre_eV": -4.13, "lower_mark_eV": -5.6, "upper_mark_eV": -1.9}, "Zn 3d": {"electrons_per_atom": 10.0, "centre_eV": -7.3, "lower_mark_eV": -7.5, "upper_mark_eV": -6.5}}, "states_at_the_fermi_level_per_eV_per_atom": 0.28, "mean_states_per_eV_per_atom_in_ranges_from_the_fermi_level": {"−1.5 to 0 eV": 0.51, "−0.3 to 0 eV": 0.25, "0 to 0.3 eV": 0.32, "0 to 1.5 eV": 0.32}, "shares_at_the_fermi_level_percent": {"Pd 4d": 30, "Au 5d": 9, "Zn 3d": 1, "the rest": 61}, "states_at_the_fermi_level_per_eV_per_atom_of_its_element": {"Pd 4d": 0.2, "Au 5d": 0.087, "Zn 3d": 0.007}}, "ground_state": {"method": "r²SCAN", "program": "our DFT code", "energy_above_hull_meV_per_atom": 85, "magnetic_order": "none"}, "notes_on_the_results": {"notes": ["Within 1.5 eV of the Fermi level the density of states, per eV and atom and averaged over about 0.1 eV, is highest (1.41) at the lower end of that range. Within 1.5 eV of the Fermi level it is lowest (0.21) at −0.40 eV.", "The rest of the states lies in shells that aren't named, such as most elements' outer s, or in no orbital, as between the atoms. At the Fermi level it is so large that the named shells are a poor description. Most metals' empty p shells aren't projected on, so their neighbours' counts and shares take in part of that weight.", "The remaining notes are on the crystal's structure and ground state.", "The crystal's relaxation moved far from the starting structure.", "The crystal's relaxation began in space group C2/m with 7 atoms in the primitive cell, and ended within 0.03 Å of the higher symmetry of space group R-3m."]}, "run_times": {"this_property": ["Our DFT code, r²SCAN single point with density of states (7 atoms, 10×10×10 k-mesh, 18×18×18 k-mesh for the density of states): 1.8 min on 16 vCPUs (Intel Xeon)."]}}